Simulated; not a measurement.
{"formula": "FeRhPd2", "space_group": "P4mm", "property": "magnetocrystalline anisotropy and orbital moments", "method": {"name": "r²SCAN with spin–orbit coupling, in the projected form, by second variation, summed by tetrahedra", "program": "dft", "known_error": "On 20 ferromagnetic metals in our tests, given their measured structures and orders, it had the measured easy direction for 16 and the anisotropy constant within a factor of two for 10, but another order can reverse its sign. r²SCAN has no unique form for spins that can tilt. On 60 random magnets with small cells, in the DFT code but with smearing, older PAW data and coarser k-meshes, the spin–orbit part in its multicollinear form, which we trust less, differed from the projected form's by a median of 21%, and had the other sign for 6. In the projected form, second variation came within 10% of self-consistent runs for 56 of the 58 of those that had both."}, "notes": ["The anisotropy field is 2K/M, the magnetic hardness is √(K/μ₀M²), and the bound on the energy product is for a coercivity as large as that field.", "The anisotropy is for 0 K, and includes the dipolar energy. We haven't tested the orbital moments against measurements.", "An element's sites are numbered as they come in the structure.", "The remaining notes are on the crystal's structure and ground state.", "r²SCAN puts the magnetic metals Cr, Fe and Co too low in energy beside many of their compounds, so one that has been made can seem unstable, most of all where that element is among its competing phases.", "r²SCAN can give a metal moments that are too large, or that the real one lacks, and can choose the wrong order."], "caution": "The crystal's structure or ground state is in some doubt; see the notes after the results.", "structure": {"cell": {"a": 2.806, "c": 7.24}, "sites": [["Fe", "1a", 0, 0, 0], ["Rh", "1b", 0.5, 0.5, 0.2194], ["Pd", "1a", 0, 0, 0.4884], ["Pd", "1b", 0.5, 0.5, 0.7634]], "relaxed_in": "r²SCAN", "starting_structure": "a calculated one from the Alexandria database"}, "values": {"anisotropy_constant_MJ_per_m3": 0.27, "anisotropy_energy_meV_per_magnetic_atom": 0.096, "easy_axis": "c", "direction_is_clear_of_the_k_point_error": true, "anisotropy_field_T": 0.66, "magnetic_hardness_parameter": 0.57, "bound_on_the_energy_product_kJ_per_m3": 207, "spin_magnetisation_T": 1.02, "orbital_moments_μB": {"spins along c": {"Fe": 0.066, "Rh": 0.068, "Pd1": 0.035, "Pd2": 0.037}, "spins along a": {"Fe": 0.056, "Rh": 0.07, "Pd1": 0.033, "Pd2": 0.036}}}, "ground_state": {"method": "r²SCAN", "program": "dft", "energy_above_hull_meV_per_atom": 58, "magnetic_order": "ferromagnetic"}, "notes_on_the_results": {"notes": ["Spin–orbit coupling is added to the collinear state by second variation. In r²SCAN the spin moments within atomic spheres are Fe 3.39, Rh 1.00, Pd1 0.31, Pd2 0.36 μB. The magnetic atoms are taken to be those of Fe.", "The easy axis is c. Spins at right angles to it, along a, cost 0.096 meV per magnetic atom more, so K = 0.269 MJ/m³, to within about 0.089 from the k-points and how they are summed.", "In meV per magnetic atom, the energy along a less that along c is made of +0.243 from spin–orbit coupling in second variation with smearing, −0.047 from removing the smearing and −0.101 from the dipolar fields between the atoms (without a sample's shape). Half the change in each element's spin–orbit energy is Fe +0.017, Rh +0.516, Pd −0.271. That splits what two elements cause together equally between them, and would add up to the first part if second order were exact.", "Orbital moments are means over a site's atoms, projected on orthogonalised (Löwdin) atomic orbitals, in second variation, and positive where parallel to the atom's spin.", "The dipolar part is summed over the spin density of the run without spin–orbit coupling. It leaves out each atom's field on itself, taking an atom to be all the points that lie nearest to it. With touching spheres as the atoms, it would be −0.100 meV per magnetic atom, in place of −0.101.", "In its projected form, r²SCAN sees the spin density only along the direction that is being tested, so a tilt of the spins away from that direction has no exchange field.", "The finest k-mesh has 22,815 points. The directions' energies are summed on it by tetrahedra, which have no smearing but converge more slowly with the k-mesh. The density, the spin and orbital moments and the elements' shares have a Gaussian smearing of 0.1 eV. The PAW data and the cutoff, of 561 eV, are the defaults of the DFT code.", "The remaining notes are on the crystal's structure and ground state.", "The ground state leaves out spin–orbit coupling, which is strong on Rh, and can change or remove the moments, and with them the order and any gap."]}, "run_times": {"this_property": ["r²SCAN single point (4 atoms, 845 k-points, spin-polarised): 24 s on 4 vCPUs (Intel Xeon).", "NumPy and SciPy, dipolar sum over the spin density: 2 s on 4 vCPUs (Intel Xeon).", "r²SCAN single point with force-theorem magnetic anisotropy, continued from the converged state, 2 runs (4 atoms, 845 k-points, spin-polarised): 2.9 min (6,760-point k-mesh for the non-self-consistent bands) and 7.5 min (22,815-point k-mesh for the non-self-consistent bands) on 4 vCPUs (Intel Xeon).", "Together these used 44 vCPU-minutes."]}}